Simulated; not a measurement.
{"formula": "Ba2Sr3Au4", "space_group": "P2_1/c", "property": "relaxed structure and formation energy", "method": {"name": "r²SCAN", "program": "dft", "known_error": "On alloys and other crystals with few anions or none in our tests, it missed measured formation enthalpies by 0.05 eV per atom and volumes by 1.5% on average. Its competing phases and elements may have used any of our builds. Put on one zero, their energies agreed within 0.13 meV per atom in nine of ten, but about one magnetic run in fifty ended in another state."}, "notes": ["A learned potential took the relaxation's first steps, and DFT finished it. No distortion of lower symmetry was looked for, except any that an order of spins or orbitals brings, so the crystal may be unstable against one.", "The values with spin–orbit coupling rest on a further run, with no atom moved. All the others leave it out.", "The hull is built from a list of measured and predicted phases of these elements, in the same method. Most of those were relaxed by a learned potential and then loosely by DFT, which in a few left the potential's cell as it was.", "In our tests the cohesive energies of 22 transition metals missed by 0.4 eV per atom on average, and a compound carries its elements' errors in proportion.", "The states at the Fermi level are averaged over about 0.1 eV.", "A label such as Sr1 counts that element's sites, in the structure's order.", "The formation energy is relative to bcc Ba, fcc Sr (ferromagnetic in r²SCAN, unlike the real metal; the moments lower that metal by about 8 meV per Sr atom) and fcc Au.", "Our list of phases has no other structure of this formula, so none was compared."], "structure": {"cell": {"a": 8.542, "b": 8.539, "c": 8.536, "beta": 108.18}, "sites": [["Ba", "4e", 0.3007, 0.1772, 0.4189], ["Sr", "2a", 0, 0, 0], ["Sr", "4e", 0.2564, 0.6694, 0.2493], ["Au", "4e", 0.0019, 0.1239, 0.6228], ["Au", "4e", 0.4106, 0.5326, 0.6237]], "relaxed_in": "r²SCAN", "before_relaxation": {"source": "a calculated one from the Alexandria database", "space_group": "P2_1/c", "cell": {"a": 8.632, "b": 8.623, "c": 8.577, "beta": 108.63}, "sites": [["Ba", "4e", 0.3024, 0.1768, 0.4236], ["Sr", "2a", 0, 0, 0], ["Sr", "4e", 0.2554, 0.668, 0.2501], ["Au", "4e", 0.0022, 0.1253, 0.6256], ["Au", "4e", 0.4115, 0.5348, 0.6287]]}}, "values": {"formation_energy_eV_per_atom": -0.75, "energy_above_hull_meV_per_atom": 0, "cohesive_energy_eV_per_atom": 3.32, "band_gap_eV": 0.0, "states_at_fermi_level_per_eV_per_atom": 0.58, "unenhanced_sommerfeld_coefficient_mJ_per_K2_per_mol_of_atoms": 1.37, "density_g_per_cm3": 7.44, "volume_Å3_per_atom": 32.86, "magnetic_order": "none", "formation_energy_with_spin_orbit_eV_per_atom": -0.751, "band_gap_with_spin_orbit_eV": 0.0, "states_at_fermi_level_with_spin_orbit_per_eV_per_atom": 0.58, "dimensions_of_bonding": 3, "is_polar": false, "nearest_neighbours_Å": {"Au–Au": 2.97, "Sr–Au": 3.2, "Ba–Au": 3.43}, "neighbours": {"Ba": "7 Au (6 at 3.43 to 3.59 and 1 at 4.10 Å), 8 Sr at 3.97 to 4.55 Å and 3 Ba (1 at 4.44 and 2 at 4.45 Å)", "Sr1": "6 Au (2 at 3.34, 2 at 3.38 and 2 at 3.39 Å), 4 Sr at 3.79 Å and 4 Ba (2 at 3.97 and 2 at 3.99 Å)", "Sr2": "6 Au at 3.20 to 3.28 Å, 2 Sr at 3.79 Å and 2 Ba at 4.17 and 4.19 Å", "Au1": "1 Au at 2.97 Å, 5 Sr at 3.27 to 3.39 Å and 3 Ba (1 at 3.43, 1 at 3.54 and 1 at 3.58 Å)", "Au2": "1 Au at 3.02 Å, 4 Sr at 3.20 to 3.34 Å and 4 Ba (3 at 3.45 to 3.59 and 1 at 4.10 Å)"}, "lowest_mixture_of_other_formulas": [{"formula": "Ba3Au2", "space_group": "R-3", "share_of_atoms": 0.37, "formation_energy_eV_per_atom": -0.657, "structure_is_from": "the Materials Project"}, {"formula": "Sr5Au4", "space_group": "Pnma", "share_of_atoms": 0.333, "formation_energy_eV_per_atom": -0.751, "structure_is_by_analogy": true}, {"formula": "SrAu", "space_group": "P2_1/m", "share_of_atoms": 0.296, "formation_energy_eV_per_atom": -0.822, "structure_is_from": "the Materials Project"}], "energy_above_that_mixture_meV_per_atom": -13}, "notes_on_the_results": {"notes": ["The relaxed crystal is itself among the listed phases, one from Alexandria.", "No lower state came from starting with parallel spins."]}, "run_times": {"relaxation_and_ground_state": ["The learned potential PET-MAD, first guess at the structure, which DFT may not use (18 atoms): 12 s on 4 vCPUs (AMD EPYC).", "r²SCAN single point, 4 runs (18 atoms): from 10 s (3×3×3 k-mesh, spin-polarised) to 24 s (144 k-points) on 16 vCPUs (AMD EPYC), summing to 65 s.", "r²SCAN single point (18 atoms, 48 k-points, light settings): 25 s on 4 vCPUs (AMD EPYC).", "r²SCAN relaxation (18 atoms, 72 k-points, 5 steps): 31 s on 16 vCPUs (AMD EPYC).", "r²SCAN single point with band energies (18 atoms, 90 k-points, bands at 137 k-points): 35 s on 16 vCPUs (AMD EPYC).", "r²SCAN single point with density of states (18 atoms, 36 k-points, 288-point k-mesh for the density of states): 23 s on 16 vCPUs (AMD EPYC).", "r²SCAN+SOC single point with density of states (18 atoms, 36 k-points, 288-point k-mesh for the density of states): 63 s on 16 vCPUs (AMD EPYC).", "Together these used 60 vCPU-minutes."]}}